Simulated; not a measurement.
{"formula": "CaTi2TeO8", "space_group": "C2/m", "property": "Bader charges", "method": {"name": "r²SCAN, with Bader's analysis of the density", "program": "our DFT code", "known_error": "In our tests on over 100 crystals, our DFT code's and VASP's mean charges of an element differed by 0.01 e in the median, and by about 0.3 e at most, in perchlorates, where our DFT code's match a calculation with all the electrons."}, "notes": ["Sites are numbered by element in the order of the structure's list, and are given only where an element's atoms differ by 0.05 e or more.", "A Bader charge is not an oxidation state: in a salt it's usually smaller, and in an alloy it also counts how the atoms share the space.", "Our own script averages the atoms' charges, and gives any maximum of the density on a bond between two like atoms of a non-metal or metalloid to those atoms.", "The values leave out spin–orbit coupling.", "The remaining notes are on the crystal's structure and ground state.", "The gap in r²SCAN is typically 20 to 30% too narrow, by our tests."], "values": {"mean_charges_e": {"Ca": 1.62, "Ti": 2.32, "Te": 3.53, "O": -1.22}, "charges_of_unlike_sites_e": {"O1": -1.21, "O2": -1.17, "O3": -1.26}, "mean_basin_volumes_Å3": {"Ca": 11.3, "Ti": 7.6, "Te": 8.3, "O": 13.8}}, "structure": {"cell": {"a": 7.093, "b": 6.32, "c": 6.528, "beta": 96.23}, "sites": [["Ca", "2a", 0, 0, 0], ["Ti", "4i", 0.4516, 0, 0.7687], ["Te", "2c", 0, 0, 0.5], ["O", "4i", 0.2705, 0, 0.5304], ["O", "4i", 0.3267, 0, 0.9899], ["O", "8j", 0.0052, 0.2092, 0.7156]], "relaxed_in": "r²SCAN", "starting_structure": "a calculated one from the Alexandria database"}, "ground_state": {"method": "r²SCAN", "program": "our DFT code", "energy_above_hull_meV_per_atom": 92, "magnetic_order": "none"}, "run_times": {"this_property": ["Our DFT code, r²SCAN single point with Bader charges (12 atoms, 256 k-points): 24 s on 4 vCPUs (AMD EPYC)."]}}